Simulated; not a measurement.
{"formula": "Sr2Au6InGa", "space_group": "C2/m", "property": "orbital make-up of the electronic states", "method": {"name": "r²SCAN, with Löwdin's projections of the states", "program": "our DFT code", "known_error": "In our tests on 61 crystals, our DFT code and VASP agreed within 0.05 eV on a centre and 1 point on a share nine times in ten, but another choice of orbitals often changes a share by 10 to 60% of itself, and typically moves a centre by 0.1 eV, or by 0.3 for an early metal's d and 0.7 for a metal's p."}, "notes": ["Our DFT code projects the states on free atoms' orbitals, made orthogonal by Löwdin's method, and our own script averages over energy, so counts and shares are approximate.", "A shell's centre is the mean energy of the middle 80% of its filled states, over all its element's atoms, and its marks are the means around their 10% and 90% points. Its count includes its share of the bonds, so a formally empty shell has one too.", "Energies are from the Fermi level, and states are counted down to −12 eV, or −17 for In 5s, In 5p, Ga 4s and Ga 4p. A shell may have gaps between its marks, so its centre is a mean and needn't be a level. Weight in a distant band can pull a mark far out, and the centre too.", "Densities of states are of both spins, and are converged to about 5%, except beside narrow peaks and in dips. Those at the Fermi level are averaged over about 0.1 eV, so beside a steep edge they take in its tail.", "The rest of the states lies in shells that aren't named, such as most elements' outer s, or in no orbital, as between the atoms. Most metals' empty p shells aren't projected on, so their neighbours' counts and shares take in part of that weight.", "The empty d shell of Sr is projected on for the shares, and not for the counts.", "The d shell of Sr is wide enough to take in part of the neighbours' states, so its weight at the Fermi level can be too high.", "These states are calculated without spin–orbit coupling, which would split Au 5d and In 5p."], "structure": {"cell": {"a": 12.876, "b": 5.647, "c": 9.011, "beta": 132.58}, "sites": [["Sr", "4i", 0.2518, 0, 0.7936], ["Au", "4i", 0.2528, 0, 0.3982], ["Au", "8j", -0.0001, 0.2508, 0.7395], ["In", "2a", 0, 0, 0], ["Ga", "2d", 0, 0.5, 0.5]], "relaxed_in": "r²SCAN", "starting_structure": "a calculated one from the Alexandria database"}, "values": {"filled_shells": {"Au 5d": {"electrons_per_atom": 9.7, "centre_eV": -4.65, "lower_mark_eV": -6.0, "upper_mark_eV": -3.4}, "In 5s": {"electrons_per_atom": 1.4, "centre_eV": -5.99, "lower_mark_eV": -8.4, "upper_mark_eV": -1.1}, "In 5p": {"electrons_per_atom": 2.7, "centre_eV": -3.04, "lower_mark_eV": -6.4, "upper_mark_eV": -0.3}, "Ga 4s": {"electrons_per_atom": 1.4, "centre_eV": -6.79, "lower_mark_eV": -9.2, "upper_mark_eV": -1.1}, "Ga 4p": {"electrons_per_atom": 2.7, "centre_eV": -3.34, "lower_mark_eV": -6.8, "upper_mark_eV": -0.4}}, "states_at_the_fermi_level_per_eV_per_atom": 0.39, "mean_states_per_eV_per_atom_in_ranges_from_the_fermi_level": {"−1.5 to 0 eV": 0.34, "−0.3 to 0 eV": 0.39, "0 to 0.3 eV": 0.33, "0 to 1.5 eV": 0.42}, "shares_at_the_fermi_level_percent": {"Sr 4d": 21, "In 5p": 20, "Ga 4p": 17, "Au 5d": 14, "Ga 4s": 2, "In 5s": 2, "the rest": 25}, "states_at_the_fermi_level_per_eV_per_atom_of_its_element": {"Sr 4d": 0.4, "Au 5d": 0.093, "In 5s": 0.059, "In 5p": 0.76, "Ga 4s": 0.063, "Ga 4p": 0.67}}, "ground_state": {"method": "r²SCAN", "program": "our DFT code", "energy_above_hull_meV_per_atom": 90, "magnetic_order": "none"}, "notes_on_the_results": {"notes": ["Within 1.5 eV of the Fermi level the density of states, per eV and atom and averaged over about 0.1 eV, is highest (0.54) at +1.30 eV. Within 1.5 eV of the Fermi level it is lowest (0.20) at the lower end of that range."]}, "run_times": {"this_property": ["Our DFT code, r²SCAN single point with density of states, 2 runs (10 atoms, 8×8×8 k-mesh, 14×14×14 k-mesh for the density of states): 1.7 to 4.3 min each on 16 vCPUs (Intel Xeon).", "Of these, the runs added for the analysis of the shells (methods run: r²SCAN) used 69 vCPU-minutes.", "Of these, the runs added for the analysis of the Fermi level (methods run: r²SCAN) used 28 vCPU-minutes.", "A calculation may also rest on runs that weren't added for it."]}}